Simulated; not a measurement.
{"formula": "FeCr2O4", "space_group": "Fd-3m", "property": "the elastic constants, and the bulk, shear and Young's moduli", "method": {"name": "small strains, starting from the crystal as relaxed in optB86b-vdW", "program": "VASP 6.6.1", "run_in": "optB86b-vdW", "as_run": ["VASP strained the relaxed crystal, in optB86b-vdW."], "in_general": "The cell is strained slightly along each independent direction, its atoms are relaxed, and the elastic constants are read from the stresses, in the ground state's own method and magnetic order. The moduli are Hill's means for a dense polycrystal at 0 K. They say how a perfect crystal gives at first, and nothing of when it yields or breaks. Our DFT code, VASP or ABINIT gives the forces and stresses, and our own scripts fit the constants to them. Outside our DFT code they also relax the atoms, and they correct VASP's stress for its cutoff.", "caveats": ["The ground state's runs didn't search the filling of the open d or f shell, so a state of lower energy, perhaps with a gap, may have been missed."]}, "notes": ["VASP strained the relaxed crystal, in optB86b-vdW."], "values": {"bulk_modulus_in_GPa": 187, "shear_modulus_in_GPa": 59, "Young's_modulus_in_GPa": 159}, "structure": {"origin_choice": 2, "cell": {"a": 8.321}, "sites": [["Fe", "8a", 0.125, 0.125, 0.125], ["Cr", "16d", 0.5, 0.5, 0.5], ["O", "32e", 0.2606, 0.2606, 0.2606]], "relaxed_in": "optB86b-vdW", "starting_structure": "a measured one from the Crystallography Open Database"}, "notes_on_the_results": {"notes": ["Elastic constants in GPa (atoms relaxed under strains of about 2%, averaged over magnetic domains): C₁₁ = 247, C₁₂ = 158, C₄₄ = 70.4.", "A polycrystal, by Hill's mean: bulk modulus 187 GPa, shear modulus 58.6 GPa, Young's modulus 159 GPa, Poisson's ratio 0.36."]}, "run_times": {"this_calculation": ["The learned potential PET-OMat, finite-difference Hessian to precondition DFT's relaxation, 5 runs (14 atoms): 10 to 12 s each on 4 vCPUs (AMD EPYC), summing to 56 s.", "VASP, optB86b-vdW relaxation in a fixed cell for the elastic constants, 5 runs (14 atoms, 10×10×10 k-mesh, spin-polarised): from 19 min (2 steps) to 2.6 h (5 steps) on 16 vCPUs, summing to 8.7 h.", "Together these used 139 vCPU-hours."]}}